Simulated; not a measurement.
{"formula": "LuAlO3", "space_group": "Pnma", "property": "relaxed structure and formation energy", "method": {"name": "r²SCAN", "program": "dft", "known_error": "On oxides and halides in our tests, it missed measured formation enthalpies by 0.07 eV per atom and volumes by 1% on average. Its competing phases and elements may have used any of our builds. Put on one zero, their energies agreed within 0.13 meV per atom in nine of ten, but about one magnetic run in fifty ended in another state."}, "notes": ["A learned potential took the relaxation's first steps, and DFT finished it. No distortion of lower symmetry was looked for, except any that an order of spins or orbitals brings, so the crystal may be unstable against one.", "The hull is built from a list of measured and predicted phases of these elements, in the same method. Most of those were relaxed by a learned potential and then loosely by DFT, which in a few left the potential's cell as it was.", "A label such as O1 counts that element's sites, in the structure's order.", "The formation energy is relative to hcp Lu (ferromagnetic in r²SCAN, unlike the real metal; the moments lower that metal by about 25 meV per Lu atom), fcc Al and O₂ molecules.", "The relaxed crystal is itself among the listed phases, one from the Materials Project.", "The gap in r²SCAN is typically 20 to 30% too narrow, by our tests."], "structure": {"cell": {"a": 5.33, "b": 7.307, "c": 5.094}, "sites": [["Lu", "4c", 0.0632, 0.25, 0.484], ["Al", "4a", 0, 0, 0], ["O", "4c", 0.471, 0.25, 0.5971], ["O", "8d", 0.2007, 0.5504, 0.6992]], "relaxed_in": "r²SCAN", "before_relaxation": {"source": "a calculated one from the Materials Project", "space_group": "Pnma", "cell": {"a": 5.362, "b": 7.36, "c": 5.12}, "sites": [["Lu", "4c", 0.0636, 0.25, 0.4829], ["Al", "4a", 0, 0, 0], ["O", "4c", 0.4672, 0.25, 0.6021], ["O", "8d", 0.2004, 0.5529, 0.6988]]}}, "values": {"formation_energy_eV_per_atom": -3.609, "energy_above_hull_meV_per_atom": 8, "cohesive_energy_eV_per_atom": 6.9, "band_gap_eV": 6.77, "gap_is_direct": true, "least_direct_gap_eV": 6.77, "density_g_per_cm3": 8.37, "volume_Å3_per_atom": 9.92, "magnetic_order": "none", "dimensions_of_bonding": 3, "is_polar": false, "nearest_neighbours_Å": {"Al–O": 1.9, "Lu–O": 2.19}, "neighbours": {"Lu": "8 O at 2.19 to 2.56 Å [1 more O at 3.00 Å]", "Al": "6 O (4 at 1.90 and 2 at 1.93 Å) [AlO₆ octahedron]", "O1": "2 Al at 1.90 Å (148° apart) and 2 Lu at 2.19 and 2.25 Å", "O2": "2 Al at 1.90 and 1.93 Å (148° apart) and 3 Lu (1 at 2.23, 1 at 2.41 and 1 at 2.56 Å)"}, "shortest_distances_of_other_pairs_Å": {"Lu–Al": 2.96, "Lu–Lu": 3.58, "Al–Al": 3.65}, "lowest_mixture_of_other_formulas": [{"formula": "Lu3Al5O12", "space_group": "Ia-3d", "share_of_atoms": 0.8, "formation_energy_eV_per_atom": -3.556, "structure_is_from": "the Materials Project"}, {"formula": "Lu2O3", "space_group": "Ia-3", "share_of_atoms": 0.2, "formation_energy_eV_per_atom": -3.86, "structure_is_from": "the Materials Project"}], "energy_above_that_mixture_meV_per_atom": 8}, "measured": ["Measured: density 8.34 g/cm³ (perovskite, single crystal).", "Measured: density 8.3 g/cm³ (perovskite, single crystal, Ce-activated)."], "notes_on_the_results": {"notes": ["Through its 8 O, Lu shares faces with 2 Al, edges with 4 Lu and 4 Al, and corners with 6 Lu and 2 Al. Through its 6 O, Al shares faces with 2 Lu, edges with 4 Lu, and corners with 2 Lu and 6 Al (Al–O–Al 148°).", "Learned potentials relaxed some other structures of this formula and put them higher, and DFT didn't calculate them, so one may still be lower. The nearest are in space groups Imma, P6_3/mmc and R-3c, and are estimated to lie about 50, 60 and 60 meV per atom higher.", "No moments survive from a start with parallel spins.", "The band gap is direct, at Γ."]}, "run_times": {"relaxation_and_ground_state": ["r²SCAN single point, 2 runs (20 atoms): 12 s (54 k-points, spin-polarised) and 20 s (200 k-points) on 4 vCPUs (AMD EPYC).", "r²SCAN relaxation (20 atoms, 54 k-points, 5 steps): 14 s on 4 vCPUs (AMD EPYC).", "r²SCAN single point with band energies (20 atoms, 54 k-points, bands at 80 k-points): 9 s on 16 vCPUs (AMD EPYC).", "r²SCAN single point with band energies (20 atoms, 54 k-points, bands at 4 k-points): 11 s on 4 vCPUs (AMD EPYC).", "Together these used 6.2 vCPU-minutes."]}}